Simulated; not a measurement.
{"formula": "Cu3Ag2", "space_group": "P4/nmm", "property": "relaxed structure and formation energy", "method": {"name": "r²SCAN", "program": "dft", "known_error": "On alloys and other crystals with few anions or none in our tests, it missed measured formation enthalpies by 0.05 eV per atom and volumes by 1.5% on average. Its competing phases and elements may have used any of our builds. Put on one zero, their energies agreed within 0.13 meV per atom in nine of ten, but about one magnetic run in fifty ended in another state."}, "notes": ["A learned potential took the relaxation's first steps, and DFT finished it. No distortion of lower symmetry was looked for, except any that an order of spins or orbitals brings, so the crystal may be unstable against one.", "The hull is built from a list of measured and predicted phases of these elements, in the same method. Most of those were relaxed by a learned potential and then loosely by DFT, which in a few left the potential's cell as it was.", "In our tests the cohesive energies of 22 transition metals missed by 0.4 eV per atom on average, and a compound carries its elements' errors in proportion.", "The states at the Fermi level are averaged over about 0.1 eV.", "A label such as Cu1 counts that element's sites, in the structure's order.", "The formation energy is relative to fcc Cu and fcc Ag.", "Our list of phases has no other structure of this formula, so none was compared."], "structure": {"origin_choice": 2, "cell": {"a": 2.863, "c": 16.833}, "sites": [["Cu", "2c", 0.25, 0.25, 0.0416], ["Cu", "2c", 0.25, 0.25, 0.2079], ["Cu", "2c", 0.25, 0.25, 0.8752], ["Ag", "2c", 0.25, 0.25, 0.4378], ["Ag", "2c", 0.25, 0.25, 0.6868]], "relaxed_in": "r²SCAN", "before_relaxation": {"source": "a calculated one from the Open Quantum Materials Database", "space_group": "P4/nmm", "origin_choice": 2, "cell": {"a": 2.832, "c": 17.692}, "sites": [["Cu", "2c", 0.25, 0.25, 0.0425], ["Cu", "2c", 0.25, 0.25, 0.212], ["Cu", "2c", 0.25, 0.25, 0.8728], ["Ag", "2c", 0.25, 0.25, 0.4392], ["Ag", "2c", 0.25, 0.25, 0.683]]}}, "values": {"formation_energy_eV_per_atom": 0.047, "energy_above_hull_meV_per_atom": 47, "cohesive_energy_eV_per_atom": 3.44, "band_gap_eV": 0.0, "states_at_fermi_level_per_eV_per_atom": 0.29, "unenhanced_sommerfeld_coefficient_mJ_per_K2_per_mol_of_atoms": 0.69, "density_g_per_cm3": 9.78, "volume_Å3_per_atom": 13.8, "magnetic_order": "none", "dimensions_of_bonding": 3, "is_polar": false, "nearest_neighbours_Å": {"Cu–Cu": 2.46, "Cu–Ag": 2.69, "Ag–Ag": 2.86}, "neighbours": {"Cu1": "14 Cu (8 at 2.46, 2 at 2.80 and 4 at 2.86 Å)", "Cu2": "9 Cu (4 at 2.46, 1 at 2.80 and 4 at 2.86 Å) and 4 Ag at 2.69 Å", "Cu3": "13 Cu (8 at 2.46, 1 at 2.80 and 4 at 2.86 Å)", "Ag1": "12 Ag (4 at 2.86, 4 at 2.91 and 4 at 2.92 Å) [cuboctahedron]", "Ag2": "4 Cu at 2.69 Å and 8 Ag (4 at 2.86 and 4 at 2.92 Å)"}, "lowest_mixture_of_other_formulas": [{"formula": "Cu", "share_of_atoms": 0.6}, {"formula": "Ag", "share_of_atoms": 0.4}], "energy_above_that_mixture_meV_per_atom": 47}, "notes_on_the_results": {"notes": ["The relaxed crystal is itself among the listed phases, one from OQMD.", "No lower state came from starting with parallel spins."]}, "run_times": {"relaxation_and_ground_state": ["The learned potential PET-MAD, first guess at the structure, which DFT may not use (10 atoms): 14 s on 4 vCPUs (AMD EPYC).", "r²SCAN single point, 5 runs (10 atoms): from 10 s (242 k-points, spin-polarised, light settings) to 22 s (242 k-points, light settings) on 4 vCPUs, summing to 69 s.", "r²SCAN relaxation, 2 runs (10 atoms): 22 s (324 k-points, 7 steps) and 31 s (576 k-points, 6 steps) on 4 vCPUs.", "r²SCAN single point with band energies (10 atoms, 392 k-points, bands at 175 k-points): 30 s on 4 vCPUs (Intel Xeon 6975P-C).", "Together these used 11 vCPU-minutes."]}}